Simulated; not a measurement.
{"step": "CH3CH2CH* → CH3CH2C* + H*", "face": "θ-CuAl₂(001)", "about": "Part of a network of reactions for the thermal atomic layer deposition of CuAl2 on itself. The slab was cut from the crystal at rev-vdW-DF2's lattice (a = 6.044, c = 4.870 Å), and is 7.1 Å thick, with its lowest 55% of atoms held and Al outermost. In rev-vdW-DF2 it had the lowest surface energy of 29 endings of 9 low-index faces that aren't polar, each in its smallest cell, at chemical potentials midway between those of the film's equilibria with its two neighbouring solids. In rev-vdW-DF2's tests of this slab with Cl, CO and an adatom, a finer k-mesh than the energies' moved an energy of adsorption by up to 0.07 eV (5.8%), a wider cell (where the site was the same) by 0.02 eV (1.8%), and more held layers by 0.10 eV (8.0%), where the percentages are of those energies' mean size. The film is taken to be this form of the crystal, though it may grow in another, or be amorphous.", "method": "Plane-wave PAW DFT in our DFT code. rev-vdW-DF2 made the structures and vibrations, from starts that learned potentials proposed, and r²SCAN+rVV10, optB88-vdW and RPBE are single points on those structures. optB88-vdW is close kin to rev-vdW-DF2, so their agreement shows little, and RPBE has no dispersion, so it binds large fragments too weakly. A star marks what is adsorbed. Each fragment is alone in its cell on a clean face, where a film that grows is crowded and rough. Energies are electronic, with no zero-point energy unless they say so. The slab is Al64Cu24, with its lowest 48 atoms held, in a cell of 1.46 nm² by 25 Å, with a dipole correction. Its k-mesh is 3×3 for structures and 3×3 for energies, which are extrapolated from a Gaussian smearing of 0.2 eV. Each energy had a search for lower electronic states. rev-vdW-DF2's also tested for a magnet, and the other methods have spin only where it found one. Wavenumbers are with the slab held still, so by the reduced mass the stretch of a bond to one of its atoms is too low, by up to about half where that atom is much the lighter. Reactants and products are each at their lowest found, and apart, from runs that aren't among those timed here. Atoms count as bonded within 1.22 times the sum of their covalent radii plus 0.1 Å, and hollows of different stacking aren't told apart.", "search": "The learned potential PET-MAD began 18 scans and 40 guesses with the bonds half made, and refined the lowest, which it also tried at 24 other places. Another learned potential climbed from 32 copies of the lowest tops. DFT tried 3 of the lowest paths, and a lower one may exist. Moves between sites and conformers are taken to be faster than the step. One calculator jumped between all these structures, which is the likely cause of any warning on its trajectory's energy.", "known_errors": ["Against 15 barriers of small molecules on Ru, Rh, Ir and NiAl, derived from measurements (three are those of functionals that match molecular beams, one of them RPBE), the mean absolute error was 0.41 eV (46% of the mean size) in rev-vdW-DF2, 0.50 (55%) in r²SCAN+rVV10, 0.35 (39%) in optB88-vdW and 0.16 (18%) in RPBE. On average rev-vdW-DF2 put the 7 from the gas 0.56 eV (77%) too low, the 5 splittings on the surface 0.29 eV (31%) too low and the 3 recombinations 0.28 eV (22%) too high. In rev-vdW-DF2, 29 differences between them of over 0.2 eV (0.87 on average) were 58% off, and 86% had the right sign. So rev-vdW-DF2 missed our pass mark (0.2 eV and 25%, with differences under 50% off and 85% right in sign). RPBE met it. Trends between faces are barely tested. No measured case had a halogen, a precursor or a large ligand, or was on Mo or a silicide.", "A random 162 steps were searched again on PET-MAD alone, about three times as hard and from another seed. In rev-vdW-DF2 its top was over 0.1 eV lower (about 14% of a typical barrier) in 24, and that much higher in 11. Only 10 of the lower ones were converged saddles that lead to the products, and those were at most 0.5 eV lower.", "As a test of the program alone, VASP made r²SCAN+rVV10 single points on the same structures for 1099 steps of smaller fragments without spin. Its barriers differed from our DFT code's by a mean 0.004 eV (0.6% of their mean size), and by at most 0.03."], "outcome": "The top is a saddle that was converged on DFT's forces, with a negative curvature along its mode. DFT relaxations from its two sides gave the structures before and after it. Those could stop at 0.05 eV/Å, so either may be a shelf and no true minimum.", "top_above_the_reactants_eV": {"rev-vdW-DF2": 1.35, "r²SCAN+rVV10": 1.57, "optB88-vdW": 1.35, "RPBE": 1.37, "range": "0.22 eV, 16% of their mean size (0.22 eV without RPBE)"}, "reaction_energy_eV": {"rev-vdW-DF2": 0.39, "r²SCAN+rVV10": 0.57, "optB88-vdW": 0.3, "RPBE": 0.36, "range": "0.27 eV, 67% of their mean size (0.27 eV without RPBE)", "signs": "agree"}, "rates": {"about": "By transition-state theory, at kT/h over the highest in free energy of the top and the two sides, with no tunnelling, diffusion or count of equivalent paths. Where two fragments meet, a constant is per site, and is to be multiplied by both coverages. The adsorbate's atoms vibrate harmonically on a rigid slab, with imaginary modes and those under 50 cm⁻¹ raised to that, which understates the entropy of what is loosely bound.", "°C": [200, 300, 400], "forward": {"rev-vdW-DF2_zero_point_change_to_the_top_eV": -0.19, "rev-vdW-DF2_prefactor_over_the_top_at_300_°C_per_s": "1.6e+13", "log10_rate_constant_per_s": {"rev-vdW-DF2": [0.7, 3.0, 4.6], "r²SCAN+rVV10": [-1.6, 1.0, 2.9], "optB88-vdW": [0.7, 3.0, 4.6], "RPBE": [0.5, 2.8, 4.4], "range": [2.3, 2.0, 1.7], "range_without_RPBE": [2.3, 2.0, 1.7]}}, "backward": {"rev-vdW-DF2_zero_point_change_to_the_top_eV": -0.07, "rev-vdW-DF2_prefactor_over_the_top_at_300_°C_per_s": "1.2e+13", "log10_rate_constant_per_s": {"rev-vdW-DF2": [3.6, 5.3, 6.5], "r²SCAN+rVV10": [3.1, 4.9, 6.2], "optB88-vdW": [2.6, 4.5, 5.8], "RPBE": [3.0, 4.8, 6.1], "range": [1.0, 0.8, 0.7], "range_without_RPBE": [1.0, 0.8, 0.7]}}}, "in_rev-vdW-DF2": {"apart": {"CH3CH2CH*": "C to 2 Al", "CH3CH2C*": "C to 3 Al", "H*": "H to 1 Al"}, "along_the_path": {"before": {"eV_against_the_top_on_the_structures_mesh": -1.36, "parting_C1–H2_Å": 1.11, "bonded": "C to 2 Al"}, "top": {"eV_against_the_top_on_the_structures_mesh": 0.0, "parting_C1–H2_Å": 1.6, "bonded": "C to 3 Al; H to 1 Al"}, "after": {"eV_against_the_top_on_the_structures_mesh": -0.94, "parting_C1–H2_Å": 3.09, "bonded": "C to 3 Al; H to 1 Al"}}, "at_the_top": {"bonds_to_the_slab_Å": {"C1–Al(s)": [1.99, 2.01, 2.28], "H2–Al(s)": [1.85]}, "own_bonds_Å": {"C1–C3": 1.53, "C3–H4": 1.1, "C3–H5": 1.11, "C3–C6": 1.53, "C6–H7": 1.1, "C6–H8": 1.1, "C6–H9": 1.1}, "bader_charge_e": -2.08, "bader_charges_e": {"C1": -1.7, "H2": -0.41, "C3": 0.07, "H4": -0.01, "H5": -0.01, "C6": 0.02, "H7": -0.01, "H8": -0.02, "H9": -0.02}, "work_function_eV": {"clean": 4.06, "with_it": 4.0}, "largest_move_of_a_slab_atom_Å": 0.63, "wavenumbers_cm-1": "1176i 28 80 146 216 238 294 372 501 577 753 892 1011 1042 1048 1076 1243 1284 1353 1419 1438 1439 2894 2914 2917 2977 2998", "structure_Å": "C1 0.00 0.00 1.32; H2 1.19 -1.07 1.23; C3 -0.09 0.08 2.85; H4 -1.15 0.08 3.16; H5 0.35 -0.83 3.30; C6 0.60 1.31 3.44; H7 0.51 1.35 4.53; H8 1.68 1.31 3.19; H9 0.17 2.24 3.03; Al(s) -1.42 1.48 0.33; Al(s) -0.84 -1.34 0.11; Al(s) 1.35 0.83 0.08; Al(s) 2.28 -2.21 0.27"}}, "doubts": ["Some of these results are doubtful; see the notes after them."], "notes_on_the_results": {"doubts": ["The top moves distant atoms of the slab by up to 0.42 Å, so its energy may include a change of the face itself."]}, "run_times": ["a search for a fragment's poses with the learned potential PET-MAD (97 atoms): 381 s on 16 vCPUs (AMD EPYC).", "a search for a step's saddles with the learned potential PET-MAD (97 atoms): 487 s on 16 vCPUs (AMD EPYC).", "rev-vdW-DF2 search for a saddle and its ends in our DFT code, with the learned potential PET-MAD choosing the steps (97 atoms): 1,628 s on 16 vCPUs (AMD EPYC).", "rev-vdW-DF2 relaxation of a slab in our DFT code (88 atoms): 45 s on 16 vCPUs (AMD EPYC).", "rev-vdW-DF2 single point on a slab in our DFT code, with a search for lower electronic states, 3 runs (88 to 97 atoms): 29 to 243 s each on 16 vCPUs (AMD EPYC).", "r²SCAN+rVV10 single point on a slab in our DFT code, with a search for lower electronic states, 2 runs (88 to 97 atoms): 112 to 429 s each on 16 vCPUs (AMD EPYC, Intel Xeon).", "optB88-vdW single point on a slab in our DFT code, with a search for lower electronic states, 2 runs (88 to 97 atoms): 32 to 82 s each on 16 vCPUs (AMD EPYC).", "RPBE single point on a slab in our DFT code, with a search for lower electronic states, 2 runs (88 to 97 atoms): 34 to 69 s each on 16 vCPUs (AMD EPYC, Intel Xeon).", "searches for saddles and their ends with a learned potential, and not DFT (97 atoms): 25 s on one shared H100.", "rev-vdW-DF2 force constants of an adsorbate by finite differences in our DFT code, 2 runs (97 atoms): 563 to 1,053 s each on 16 vCPUs (AMD EPYC, Intel Xeon)."]}